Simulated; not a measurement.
{"formula": "Tb2O3", "space_group": "Ia-3", "property": "electronic permittivity and Born charges", "method": {"name": "HSE06 perturbation theory, with the ions held, on the structure from r²SCAN", "program": "our DFT code", "known_error": "In our tests of HSE06 on 19 crystals without moments, the electronic permittivity was typically 2% from the measured one, and at worst 35% too low, but no tested crystal had 4f in the core."}, "notes": ["The indices and the reflectance, at normal incidence, hold well below the gap and above the vibrations, and the polarisability is by Clausius and Mossotti's relation.", "Tensors have x along a and y in the plane of a and b, and a Born tensor is that of the atom at its site's listed position, with a row for each direction of the field. An element's sites are numbered in the structure's order.", "The structure's stability wasn't tested in HSE06.", "The remaining notes are on the crystal's structure and ground state.", "Tb is calculated as trivalent, with its 4f electrons held in the core, so their moment and levels are left out. Its PAW file is pslibrary's, regenerated with an added f projector that was set by agreement with VASP.", "Tb's filled 4f level can really lie above the anions' bands, and narrow the gap greatly.", "The gap in r²SCAN is usually too narrow, unless a real 4f level lies inside it."], "caution": "The crystal's structure or ground state is in some doubt; see the notes after the results.", "structure": {"cell": {"a": 10.676}, "sites": [["Tb", "8a", 0, 0, 0], ["Tb", "24d", 0.2822, 0, 0.25], ["O", "48e", 0.0989, 0.141, 0.6294]], "relaxed_in": "r²SCAN", "starting_structure": "a calculated one from the Materials Project"}, "values": {"electronic_permittivity": 3.62, "refractive_index": 1.9, "principal_refractive_indices": [1.901, 1.901, 1.901], "birefringence": 0.0, "reflectance_below_the_gap": 0.097, "electronic_polarisability_Å3_per_formula_unit": 8.46, "electronic_permittivity_tensor": [[3.62, 0, 0], [0, 3.62, 0], [0, 0, 3.62]], "born_charges_e": [{"site": "Tb1", "mean": 3.82, "tensor": [[3.82, -0.49, -0.44], [-0.44, 3.82, -0.49], [-0.49, -0.44, 3.82]]}, {"site": "Tb2", "mean": 3.65, "tensor": [[3.49, 0, 0], [0, 3.56, 0.34], [0, 0.39, 3.91]]}, {"site": "O", "mean": -2.46, "tensor": [[-2.37, 0.01, 0.23], [0.05, -2.31, -0.26], [0.19, -0.16, -2.71]]}]}, "measured": ["Measured: electronic permittivity 4.5 (cubic C-type).", "Measured: refractive index 1.964 (at 589 nm).", "Measured: refractive index 1.94 (ceramic)."], "ground_state": {"method": "r²SCAN", "program": "our DFT code", "energy_above_hull_meV_per_atom": 0, "magnetic_order_without_4f_moments": "none"}, "notes_on_the_results": {"notes": ["The remaining notes are on the crystal's structure and ground state.", "Only estimates put some other structures of this formula higher, so one may still be lower. They rest partly on a stored DFT result in VASP's r²SCAN+rVV10, shifted by a fit to the scale of our DFT code's r²SCAN, and partly on a structure that a learned potential relaxed, and DFT didn't."]}, "run_times": {"this_property": ["Our DFT code, HSE06 single point (40 atoms, 2×2×2 k-mesh): 2.9 min on 16 vCPUs (Intel Xeon).", "Our DFT code, HSE06 DFPT permittivity and Born charges with their ground state (40 atoms, 2×2×2 k-mesh): 4.7 min on 32 vCPUs (Intel Xeon).", "Together these used 3.3 vCPU-hours."]}}